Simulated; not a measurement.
{"formula": "SrCoZn3", "space_group": "Pm-3m", "property": "magnetic ground state among collinear orders", "method": {"name": "r²SCAN", "program": "dft", "known_error": "On metals of V to Ni other than oxides and halides in our tests, it told rightly whether a magnet has a net moment or is an antiferromagnet in 82 of 96, made strong magnets' net moments 14% too large on average, and gave moments to 13 of 22 that have no magnetic order. Its competing phases and elements may have used any of our builds. Put on one zero, their energies agreed within 0.13 meV per atom in nine of ten, but about one magnetic run in fifty ended in another state."}, "notes": ["The moments are spins alone, and a site's is that within a sphere whose radius is about 0.4 of its atom's shortest bond.", "r²SCAN puts the magnetic metals Cr, Fe and Co too low in energy beside many of their compounds, so one that has been made can seem unstable, most of all where that element is among its competing phases.", "Plain r²SCAN's moments in the antiferromagnetic metals that we tested were about right where the measured ones are large, but 1 to 2 μB too high where those are about 2 μB or less. Plain r²SCAN also gives moments, small or large, to many metals that have no magnetic order."], "caution": "Some of these results are doubtful; see the notes after them.", "values": {"magnetic_order": "antiferromagnetic", "kind_of_order_is_decided_in_this_method": true, "net_moment_μB_per_formula_unit": 0.0, "site_moments_μB": {"Co": [1.07, -1.07]}, "list_of_orders": [{"order": "the ground state's order (spins opposed in all of the Co–Co pairs at 4.62 Å)", "energy_meV_per_magnetic_atom": -43}, {"order": "spins opposed in 2/3 of the Co–Co pairs at 4.62 Å (0.8 μB on Co)", "energy_meV_per_magnetic_atom": -12.7}, {"order": "no moments", "energy_meV_per_magnetic_atom": 0}]}, "structure": {"cell": {"a": 4.634}, "sites": [["Sr", "1a", 0, 0, 0], ["Co", "1b", 0.5, 0.5, 0.5], ["Zn", "3c", 0, 0.5, 0.5]], "relaxed_in": "r²SCAN", "starting_structure": "a calculated one from the Alexandria database"}, "ground_state": {"method": "r²SCAN", "program": "dft", "energy_above_hull_meV_per_atom": 126}, "notes_on_the_results": {"notes": ["By their coarse meshes of k-points, the list's energies can be several meV off.", "Spins are opposed in all of the Co–Co pairs at 4.63 Å and in none at 6.55 Å. The spins form alternating (111) layers, 2.7 Å apart. Only some starts reach its moments, and DFT often gives such a metal moments that the real one lacks, so this one's may not be real.", "This is the lowest state found from seven collinear starts. The list's distances and energies, per Co, are from rougher runs with fewer k-points, on the structure relaxed from parallel spins. With the two compared states relaxed and with the full k-points, this state lies 37 meV per Co below the state without moments."]}}